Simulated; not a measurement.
{"material": "monolayer MoSSe (S side down) on Bi(01-12)", "family": "contacts to monolayer semiconductors", "design": {"channel": "S-down-MoSSe", "contact": "Bi", "face": "(01-12)"}, "system": "monolayer MoSSe (S side down) on Bi(01-12)", "channel": "MoSSe (S side down)", "contact": "Bi", "contact_structure": "arsenic type", "contact_face": "(01-12)", "method": "One unstrained sheet on a slab of the contact, relaxed in r²SCAN+rVV10 by our DFT code, with 0.1 eV of Gaussian smearing, from a structure that the learned potential PET-MAD had chosen and relaxed. The Fermi level and the electrostatic potential are from r²SCAN+rVV10 single points in our DFT code. The work of separation is from r²SCAN+rVV10 single points on the whole and its two parts, in our DFT code. The free sheet's HSE06 band edges, from our DFT code, with corrections for spin–orbit coupling and the k-mesh from r²SCAN+rVV10 in VASP 6.6.1 (our patched build), are placed by the electrostatic potential at the sheet's innermost atoms. The values are the cells' weighted mean. The sheet can shift the work function even of this contact's underside, so that is taken from a single point on each bare slab, with the contact's atoms left in place, in r²SCAN+rVV10 in our DFT code. The change in the vacuum level is counted from that bare underside too, so it includes any change that the sheet makes by moving the contact's top atoms.", "check_against_measurements": {"summary": "Against published spectra of 18 monolayers on clean conductors (such as those of Bruix et al.), hole barriers were 0.20 eV off (root mean square, and 0.64 at worst), and the change from one channel to another 0.13 eV off, while three monolayer transistors' electron barriers (Xing et al. and Liu et al.) were 0.16 to 0.63 eV under the calculated ones. The change from one contact to another is much less sure: in those spectra it was 0.23 eV off, no better than predicting no change (0.20), and in devices, mostly of thicker flakes that were calculated as one sheet, it was 0.34 eV off against 0.42, a gain that rests on one laboratory's series, with only 5 of 14 large calculated changes measured at half their size or more. One more measured contact gave no result, as its relaxation didn't settle. A later comparison, with one spectrum each of MoSSe, WSSe, PtTe₂, phosphorene, arsenene and PbI₂ (such as that of Sakano et al.), was worse: their hole barriers were 0.38 eV off (0.73 for phosphorene), and a change of channel 0.41 eV, against 0.73 for predicting none. Beyond those, only the dichalcogenides of Mo and W, PtSe₂, InSe and GaSe were compared. The other properties, the metallic compounds and most of the other contacts weren't.", "properties": {"electron barrier": {"bar": "missed, with an error of 0.23 eV in a change of contact in spectra, against 0.20 for predicting no change, though it met the bar in devices and, over all the spectra, for a change of channel", "least_change_taken_as_resolved": "0.45 eV"}, "hole barrier": {"bar": "missed, with an error of 0.23 eV in a change of contact in spectra, against 0.20 for predicting no change, though it met the bar in devices and, over all the spectra, for a change of channel", "least_change_taken_as_resolved": "0.45 eV"}}, "failed": {"a barrier's change between two contacts, against spectra": "an error in a change of 0.23 eV, against a bar of 0.40 and 0.20 for predicting no change, though it beat that against devices"}}, "limits": "This is an ideal, clean and static contact to an undoped sheet, unlike a metal that is evaporated straight onto one. The free sheet's edges are moved rigidly, which leaves out the contact's screening of the gap and the mixing of their states. Barriers read from transistors can be far lower. Only pure Fe, Co and Ni have spin, and no charge density wave is looked for, though a contact's free top layer can relax into one. A thin slab's work function and the change in its vacuum level swing with its thickness, and the sheet can settle differently on each slab. Here the two slabs' changes are 0.06 eV apart (1.4% of the work function).", "notes": ["its edges are moved with the potential at its middle, so once carriers enter a band that lies on one side, the barriers can be off by about 0.3 eV"], "definitions": "The electron barrier is the sheet's conduction edge less the Fermi level, and the hole barrier the Fermi level less its valence edge. The spacing is between the two facing planes of atoms. The work of separation parts the two without letting either relax.", "free_sheet": {"structure": "Janus 2H", "lattice_A": [3.237, 3.237], "ionisation_energy_eV": 6.376, "electron_affinity_eV": 4.429}, "values": {"electron_barrier_eV": 0.296, "hole_barrier_eV": 1.652, "work_function_of_slab_underside_eV": 4.175, "vacuum_level_change_on_adding_sheet_eV": -0.178, "rigid_work_of_separation_J_per_m2": 0.371, "spacing_between_outer_planes_A": 3.255}, "cells": [{"contact_thickness": "6 planes", "contact_strains": [0.0385, -0.031], "area_A2": 108.87, "weight": 0.5, "values": {"electron_barrier_eV": 0.416, "hole_barrier_eV": 1.531, "work_function_of_slab_underside_eV": 4.278, "vacuum_level_change_on_adding_sheet_eV": -0.15, "rigid_work_of_separation_J_per_m2": 0.381, "spacing_between_outer_planes_A": 3.312}, "largest_force_eV_per_A": 0.02, "structure_from_learned_potential": {"cell_A": [[6.473, 0.0, 0.0], [-3.237, 16.818, 0.0], [0.0, 0.0, 26.953]], "symbols": ["Mo", "S", "Se", "Mo", "S", "Se", "Mo", "S", "Se", "Mo", "S", "Se", "Mo", "S", "Se", "Mo", "S", "Se", "Mo", "S", "Se", "Mo", "S", "Se", "Mo", "S", "Se", "Mo", "S", "Se", "Mo", "S", "Se", "Mo", "S", "Se", "Bi", "Bi", "Bi", "Bi", "Bi", "Bi", "Bi", "Bi", "Bi", "Bi", "Bi", "Bi", "Bi", "Bi", "Bi", "Bi", "Bi", "Bi", "Bi", "Bi", "Bi", "Bi", "Bi", "Bi", "Bi", "Bi", "Bi", "Bi", "Bi", "Bi"], "positions_A": [[4.487, 2.781, 18.24], [4.492, 4.657, 16.72], [4.489, 4.643, 19.93], [7.722, 2.777, 18.244], [7.726, 4.651, 16.729], [7.727, 4.642, 19.93], [6.107, 5.584, 18.253], [6.109, 7.46, 16.742], [6.107, 7.446, 19.945], [4.487, 8.386, 18.265], [4.492, 10.256, 16.748], [4.488, 10.253, 19.953], [2.872, 11.189, 18.268], [2.873, 13.053, 16.734], [2.871, 13.06, 19.949], [9.347, 5.583, 18.252], [9.345, 7.459, 16.738], [9.343, 7.444, 19.945], [7.725, 8.386, 18.265], [7.724, 10.257, 16.748], [7.728, 10.252, 19.952], [6.108, 11.188, 18.273], [6.108, 13.055, 16.75], [6.109, 13.062, 19.949], [4.488, 13.991, 18.264], [4.497, 15.854, 16.729], [4.49, 15.867, 19.935], [2.871, 16.794, 18.247], [2.868, 18.663, 16.713], [2.868, 18.665, 19.926], [7.73, 13.991, 18.262], [7.731, 15.852, 16.721], [7.729, 15.865, 19.936], [6.111, 16.792, 18.25], [6.103, 18.658, 16.719], [6.107, 18.664, 19.925], [3.591, 3.603, 13.402], [0.304, 0.248, 13.418], [3.557, 10.333, 13.418], [0.345, 6.954, 13.417], [0.311, 13.688, 13.438], [0.472, 10.686, 13.453], [3.697, 7.332, 13.458], [3.71, 0.602, 13.453], [3.653, 14.063, 13.439], [0.492, 3.956, 13.474], [3.413, 0.183, 10.288], [3.413, 13.638, 10.288], [3.413, 6.91, 10.288], [0.176, 3.547, 10.288], [0.176, 10.274, 10.288], [0.399, 7.142, 10.218], [3.636, 3.779, 10.218], [0.399, 13.87, 10.218], [3.636, 10.506, 10.218], [0.399, 0.415, 10.218], [0.352, 13.821, 7.0], [3.589, 10.457, 7.0], [3.589, 3.73, 7.0], [0.352, 0.366, 7.0], [0.352, 7.093, 7.0], [0.575, 3.962, 7.142], [3.812, 0.598, 7.142], [0.575, 10.689, 7.142], [3.812, 7.325, 7.142], [-2.661, 14.052, 7.142]]}, "structure_after_dft": {"cell_A": [[6.473, 0.0, 0.0], [-3.237, 16.818, 0.0], [0.0, 0.0, 26.953]], "symbols": ["Mo", "S", "Se", "Mo", "S", "Se", "Mo", "S", "Se", "Mo", "S", "Se", "Mo", "S", "Se", "Mo", "S", "Se", "Mo", "S", "Se", "Mo", "S", "Se", "Mo", "S", "Se", "Mo", "S", "Se", "Mo", "S", "Se", "Mo", "S", "Se", "Bi", "Bi", "Bi", "Bi", "Bi", "Bi", "Bi", "Bi", "Bi", "Bi", "Bi", "Bi", "Bi", "Bi", "Bi", "Bi", "Bi", "Bi", "Bi", "Bi", "Bi", "Bi", "Bi", "Bi", "Bi", "Bi", "Bi", "Bi", "Bi", "Bi"], "positions_A": [[4.49, 2.784, 18.225], [4.494, 4.67, 16.715], [4.492, 4.636, 19.938], [7.727, 2.786, 18.23], [7.73, 4.669, 16.725], [7.73, 4.638, 19.943], [6.112, 5.59, 18.26], [6.112, 7.468, 16.756], [6.108, 7.443, 19.973], [4.491, 8.388, 18.283], [4.495, 10.252, 16.756], [4.49, 10.258, 19.976], [2.874, 11.188, 18.278], [2.87, 13.042, 16.729], [2.874, 13.073, 19.951], [9.347, 5.588, 18.258], [9.342, 7.468, 16.752], [9.348, 7.442, 19.971], [7.726, 8.39, 18.289], [7.728, 10.252, 16.763], [7.73, 10.262, 19.98], [6.111, 11.191, 18.285], [6.11, 13.043, 16.742], [6.109, 13.076, 19.956], [4.491, 13.994, 18.249], [4.496, 15.852, 16.703], [4.491, 15.875, 19.922], [2.875, 16.797, 18.22], [2.873, 18.671, 16.692], [2.871, 18.663, 19.915], [7.727, 13.992, 18.251], [7.729, 15.849, 16.7], [7.731, 15.875, 19.922], [6.111, 16.798, 18.227], [6.107, 18.672, 16.7], [6.111, 18.666, 19.918], [3.483, 3.541, 13.414], [0.257, 0.182, 13.418], [3.494, 10.267, 13.415], [0.262, 6.895, 13.412], [0.248, 13.641, 13.416], [0.458, 10.617, 13.356], [3.708, 7.242, 13.363], [3.71, 0.522, 13.361], [3.689, 13.98, 13.357], [0.454, 3.874, 13.363], [3.413, 0.183, 10.24], [3.413, 13.638, 10.24], [3.413, 6.91, 10.24], [0.176, 3.547, 10.24], [0.176, 10.274, 10.24], [0.399, 7.142, 10.268], [3.636, 3.779, 10.268], [0.399, 13.87, 10.268], [3.636, 10.506, 10.268], [0.399, 0.415, 10.268], [0.352, 13.821, 7.132], [3.589, 10.457, 7.132], [3.589, 3.73, 7.132], [0.352, 0.366, 7.132], [0.352, 7.093, 7.132], [0.575, 3.962, 7.107], [3.812, 0.598, 7.107], [0.575, 10.689, 7.107], [3.812, 7.325, 7.107], [-2.661, 14.052, 7.107]]}}, {"contact_thickness": "8 planes", "contact_strains": [0.0385, -0.031], "area_A2": 108.87, "weight": 0.5, "values": {"electron_barrier_eV": 0.175, "hole_barrier_eV": 1.772, "work_function_of_slab_underside_eV": 4.072, "vacuum_level_change_on_adding_sheet_eV": -0.207, "rigid_work_of_separation_J_per_m2": 0.362, "spacing_between_outer_planes_A": 3.198}, "largest_force_eV_per_A": 0.032, "structure_from_learned_potential": {"cell_A": [[6.473, 0.0, 0.0], [-3.237, 16.818, 0.0], [0.0, 0.0, 30.238]], "symbols": ["Mo", "S", "Se", "Mo", "S", "Se", "Mo", "S", "Se", "Mo", "S", "Se", "Mo", "S", "Se", "Mo", "S", "Se", "Mo", "S", "Se", "Mo", "S", "Se", "Mo", "S", "Se", "Mo", "S", "Se", "Mo", "S", "Se", "Mo", "S", "Se", "Bi", "Bi", "Bi", "Bi", "Bi", "Bi", "Bi", "Bi", "Bi", "Bi", "Bi", "Bi", "Bi", "Bi", "Bi", "Bi", "Bi", "Bi", "Bi", "Bi", "Bi", "Bi", "Bi", "Bi", "Bi", "Bi", "Bi", "Bi", "Bi", "Bi", "Bi", "Bi", "Bi", "Bi", "Bi", "Bi", "Bi", "Bi", "Bi", "Bi"], "positions_A": [[1.065, 7.01, 21.498], [1.071, 8.872, 19.956], [1.066, 8.888, 23.166], [4.298, 7.009, 21.5], [4.307, 8.874, 19.96], [4.303, 8.888, 23.164], [2.683, 9.818, 21.481], [2.678, 11.701, 19.965], [2.678, 11.676, 23.174], [1.061, 12.624, 21.501], [1.064, 14.514, 20.001], [1.062, 14.471, 23.211], [-0.554, 15.426, 21.541], [-0.559, 17.301, 20.031], [-0.557, 17.284, 23.238], [5.923, 9.816, 21.481], [5.913, 11.699, 19.967], [5.917, 11.675, 23.173], [4.296, 12.621, 21.503], [4.3, 14.51, 20.01], [4.3, 14.47, 23.21], [2.679, 15.425, 21.542], [2.681, 17.299, 20.032], [2.679, 17.284, 23.238], [1.061, 18.224, 21.557], [1.065, 20.079, 20.02], [1.064, 20.103, 23.228], [-0.554, 21.025, 21.536], [-0.556, 22.874, 19.983], [-0.556, 22.911, 23.193], [4.298, 18.224, 21.559], [4.302, 20.079, 20.024], [4.301, 20.103, 23.228], [2.682, 21.024, 21.536], [2.681, 22.877, 19.988], [2.682, 22.912, 23.192], [3.442, 3.513, 16.625], [0.231, 0.149, 16.619], [3.445, 10.241, 16.621], [0.204, 6.884, 16.624], [0.217, 13.598, 16.617], [0.362, 10.545, 16.661], [3.588, 7.189, 16.655], [3.618, 0.454, 16.661], [3.602, 13.909, 16.664], [0.353, 3.826, 16.659], [3.413, 0.183, 13.622], [3.413, 13.638, 13.622], [3.413, 6.91, 13.622], [0.176, 3.547, 13.622], [0.176, 10.274, 13.622], [0.399, 7.142, 13.58], [3.636, 3.779, 13.58], [0.399, 13.87, 13.58], [3.636, 10.506, 13.58], [0.399, 0.415, 13.58], [0.352, 13.821, 10.036], [3.589, 10.457, 10.036], [3.589, 3.73, 10.036], [0.352, 0.366, 10.036], [0.352, 7.093, 10.036], [0.575, 3.962, 10.085], [3.812, 0.598, 10.085], [0.575, 10.689, 10.085], [3.812, 7.325, 10.085], [-2.661, 14.052, 10.085], [0.528, 10.64, 7.064], [3.765, 7.276, 7.064], [3.765, 0.549, 7.064], [3.765, 14.004, 7.064], [0.528, 3.913, 7.064], [0.752, 0.781, 7.0], [0.752, 14.236, 7.0], [0.752, 7.508, 7.0], [3.988, 4.145, 7.0], [3.988, 10.872, 7.0]]}, "structure_after_dft": {"cell_A": [[6.473, 0.0, 0.0], [-3.237, 16.818, 0.0], [0.0, 0.0, 30.238]], "symbols": ["Mo", "S", "Se", "Mo", "S", "Se", "Mo", "S", "Se", "Mo", "S", "Se", "Mo", "S", "Se", "Mo", "S", "Se", "Mo", "S", "Se", "Mo", "S", "Se", "Mo", "S", "Se", "Mo", "S", "Se", "Mo", "S", "Se", "Mo", "S", "Se", "Bi", "Bi", "Bi", "Bi", "Bi", "Bi", "Bi", "Bi", "Bi", "Bi", "Bi", "Bi", "Bi", "Bi", "Bi", "Bi", "Bi", "Bi", "Bi", "Bi", "Bi", "Bi", "Bi", "Bi", "Bi", "Bi", "Bi", "Bi", "Bi", "Bi", "Bi", "Bi", "Bi", "Bi", "Bi", "Bi", "Bi", "Bi", "Bi", "Bi"], "positions_A": [[1.061, 7.008, 21.509], [1.064, 8.868, 19.962], [1.064, 8.889, 23.18], [4.296, 7.01, 21.505], [4.303, 8.875, 19.965], [4.299, 8.89, 23.179], [2.682, 9.817, 21.485], [2.68, 11.701, 19.97], [2.676, 11.672, 23.191], [1.061, 12.622, 21.507], [1.063, 14.514, 20.008], [1.066, 14.464, 23.233], [-0.553, 15.425, 21.564], [-0.569, 17.3, 20.062], [-0.554, 17.283, 23.272], [5.92, 9.817, 21.488], [5.91, 11.703, 19.98], [5.918, 11.674, 23.192], [4.295, 12.624, 21.518], [4.307, 14.516, 20.034], [4.298, 14.469, 23.239], [2.682, 15.425, 21.556], [2.682, 17.3, 20.045], [2.673, 17.28, 23.267], [1.059, 18.223, 21.573], [1.063, 20.078, 20.03], [1.066, 20.103, 23.252], [-0.554, 21.022, 21.558], [-0.561, 22.865, 20.0], [-0.556, 22.917, 23.214], [4.294, 18.222, 21.59], [4.306, 20.072, 20.055], [4.298, 20.108, 23.261], [2.683, 21.024, 21.55], [2.68, 22.873, 19.993], [2.678, 22.916, 23.21], [3.418, 3.5, 16.396], [0.221, 0.132, 16.395], [3.446, 10.236, 16.389], [0.199, 6.89, 16.389], [0.177, 13.595, 16.394], [0.39, 10.557, 16.819], [3.612, 7.202, 16.81], [3.643, 0.451, 16.809], [3.575, 13.903, 16.809], [0.344, 3.849, 16.805], [3.413, 0.183, 13.79], [3.413, 13.638, 13.79], [3.413, 6.91, 13.79], [0.176, 3.547, 13.79], [0.176, 10.274, 13.79], [0.399, 7.142, 13.367], [3.636, 3.779, 13.367], [0.399, 13.87, 13.367], [3.636, 10.506, 13.367], [0.399, 0.415, 13.367], [0.352, 13.821, 9.82], [3.589, 10.457, 9.82], [3.589, 3.73, 9.82], [0.352, 0.366, 9.82], [0.352, 7.093, 9.82], [0.575, 3.962, 10.287], [3.812, 0.598, 10.287], [0.575, 10.689, 10.287], [3.812, 7.325, 10.287], [-2.661, 14.052, 10.287], [0.528, 10.64, 7.28], [3.765, 7.276, 7.28], [3.765, 0.549, 7.28], [3.765, 14.004, 7.28], [0.528, 3.913, 7.28], [0.752, 0.781, 6.796], [0.752, 14.236, 6.796], [0.752, 7.508, 6.796], [3.988, 4.145, 6.796], [3.988, 10.872, 6.796]]}}], "notes_on_the_results": {"notes": ["in the first cell, the slab no longer has its crystal's structure, since two of its planes that were built 0.21 Å apart are now nearly level (0.03 Å apart)", "in the second cell, the slab no longer has its crystal's structure, since two of its planes that were built 0.21 Å apart have changed places, and lie 0.47 Å apart", "the sheet is polar, so its ionisation energy and affinity are those of the side that faces the contact; on the free sheet's far side the vacuum level differs from that side's by −0.74 eV, in r²SCAN+rVV10"]}, "run_times": ["starting structure from the learned potential PET-MAD, 2 runs (66 to 76 atoms): 28 to 49 s each on 16 vCPUs (AMD EPYC).", "r²SCAN+rVV10 relaxation in our DFT code, 2 runs (66 to 76 atoms): 1,312 to 2,032 s each on 16 vCPUs (AMD EPYC).", "r²SCAN+rVV10 single point in our DFT code (66 atoms): 121 s on 16 vCPUs (AMD EPYC).", "r²SCAN+rVV10 single points on the whole and its two parts in our DFT code, 2 runs (66 to 76 atoms): 206 to 299 s each on 16 vCPUs (AMD EPYC).", "r²SCAN+rVV10 single point in our DFT code (76 atoms): 123 s on 60 vCPUs (AMD EPYC).", "single point in r²SCAN+rVV10, in our DFT code (30 atoms): 200 s on 8 vCPUs (Intel Xeon).", "single point in r²SCAN+rVV10, in our DFT code (40 atoms): 67 s on 16 vCPUs (Intel Xeon)."]}